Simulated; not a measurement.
{"material": "amorphous SiO₂/largely crystalline HfO₂ with an oxide layer of 75% Ag and 25% Be", "family": "dipole layers between amorphous silica and largely crystalline hafnia", "design": {"dopant": "Be", "codopant": "Ag", "share": 75}, "added_cations_1e14_per_cm2": {"Ag": 5.44, "Be": 1.81}, "method": "Learned potentials made this structure. NEP89 quenched the two films, and PET-MAD relaxed them, and then, with every mass set to 25 u, melted the middle of the stack at 5000 K, held it at 3200 K for 4.5 ps, cooled it to 1400 K in 9 ps and then to 100 K, and relaxed it. r²SCAN at 500 eV (PAW, Γ point, dipole correction) then relaxed it for up to 12 steps, towards 0.12 eV/Å. Atoms tagged 0 stayed where the potentials put them, and those tagged 2 moved as one body. The undoped stacks' and crystalline oxides' values were calculated beforehand in the DFT code, with the same PAW files. A threshold shift is the vacuum step of a blank, which is the same stack with a layer of HfO₂, less this stack's.", "check_against_measurements": "This method missed its check: for six elements, differences between mean shifts were 0.32 V off, where 0.25 was allowed and predicting no change gives 0.44. That supports a large change's direction, and not its size. The other quantities are unchecked. No measured shift was compared for Ag. No measured shift was compared for Be.", "limits": "There is no silicon channel, gate metal or fixed charge, and the layer was put at the interface by hand. The potentials have no explicit long-range electrostatics. PET-MAD's energies favour large dipoles more than r²SCAN's do, so it probably exaggerates differences between layers. The slab's free faces can set its gap. The melt's height is fixed by an assumed volume for each oxide, which the added thickness mostly repeats.", "note": "This is one small glass. Its step scatters from glass to glass by 0.6 to 1.2 V, depending on the layer, so only the mean of many is a prediction. A state's shares are as the DFT code divides it among the atoms, and another division would give other shares.", "zero_of_the_shifts": "The blank only adds HfO₂ to HfO₂, which should shift nothing, yet its vacuum step lies 0.26 ± 0.05 V from that of the stack with no layer, for an unknown cause. So the zero of these shifts is unsure by about that much, and those from the blank were mostly more negative than the measured ones.", "threshold_shift_of_all_cells_V": {"mean": -0.872, "standard_error": 0.078, "cells": 122, "mean_from_the_stack_with_no_layer": -0.612}, "r2SCAN": {"vacuum_step_hafnia_less_silica_eV": -0.45, "slab_gap_eV": 2.035, "highest_filled_state_shares": {"Si": 0.02, "O": 0.34, "Hf": 0.01, "Ag": 0.63, "Be": 0.0}, "lowest_empty_state_shares": {"Si": 0.02, "O": 0.38, "Hf": 0.03, "Ag": 0.55, "Be": 0.01}, "threshold_shift_V": -0.955, "largest_force_left_eV_per_angstrom": 0.115, "dopants": {"Ag": {"effective_coordination_number": 3.05, "oxygen_bond_angstrom": 2.335, "share_of_its_oxygens_on_Si": 0.33, "share_of_its_oxygens_on_Hf": 0.67}, "Be": {"effective_coordination_number": 3.45, "oxygen_bond_angstrom": 1.591, "share_of_its_oxygens_on_Si": 0.29, "share_of_its_oxygens_on_Hf": 0.71}}, "Si_O_Si_bridges": 45, "oxygens_on_one_Si": 6, "O_O_bonds": 0}, "structure_from_the_learned_potentials": {"cell_angstrom": [10.5, 10.5, 28.0], "elements": "Si O Si O O Si Si O Si O O O O Si O Si O O O O Si O Si O O Si Si Si O O O O Si O O Si O O O Si O O O Si O Si O O O O O O O Si Si O O O O O O O Si Si Si O Si O O Si O O O Hf O O O Hf Hf O Hf O O O O O O O O O O Hf O O O Hf O O O Hf O O O O O Hf O O O Hf O Hf O Hf Hf O Hf O O O O O Hf Hf O Hf Hf O O O Hf O Hf Hf O O Hf O O O Hf O Hf Hf Ag Ag Be Ag Ag O O Be Ag O O O Ag", "tags": "0000110001101111111110100001111010101101010011010100110011100000000011001221112122121221222111111121221122212212212212111222111122122112212221111111111111111", "positions_angstrom": [[4.75, 7.036, 8.443], [2.42, 5.132, 5.697], [0.911, 1.338, 5.962], [9.968, 1.146, 5.193], [7.74, 1.038, 11.956], [7.402, 5.715, 9.09], [4.015, 5.354, 6.075], [6.361, 6.863, 8.653], [9.177, 10.267, 5.626], [10.207, 8.272, 9.613], [5.059, 1.468, 11.596], [8.077, 5.046, 7.796], [1.733, 3.536, 12.598], [3.932, 0.894, 10.615], [6.629, 4.796, 10.206], [9.252, 7.497, 10.633], [2.921, 4.402, 10.261], [9.873, 6.989, 12.1], [4.444, 0.941, 9.091], [2.156, 8.718, 9.213], [1.665, 4.665, 9.204], [4.184, 5.686, 7.684], [3.108, 8.426, 10.502], [8.884, 2.545, 7.908], [4.571, 6.675, 5.287], [6.017, 2.934, 6.05], [1.333, 4.062, 6.291], [8.259, 1.64, 10.515], [2.442, 7.892, 11.83], [7.758, 5.477, 12.542], [3.762, 9.84, 10.965], [9.097, 10.41, 7.266], [1.368, 3.594, 14.179], [2.568, 8.235, 5.306], [2.569, 1.756, 10.83], [8.727, 3.839, 6.935], [7.897, 8.035, 11.436], [7.019, 1.294, 9.535], [7.56, 3.459, 5.845], [8.307, 7.032, 12.727], [10.188, 4.301, 6.298], [8.486, 3.212, 10.907], [1.618, 2.688, 5.456], [0.97, 7.788, 8.659], [1.243, 6.206, 8.941], [6.322, 1.69, 12.557], [4.386, 8.223, 7.383], [6.079, 1.081, 13.98], [6.209, 0.022, 7.302], [9.548, 0.956, 9.776], [0.701, 8.116, 7.124], [10.209, 9.089, 5.106], [0.684, 3.696, 10.137], [1.997, 3.254, 11.046], [6.171, 10.5, 5.672], [0.667, 1.459, 7.562], [8.75, 6.212, 9.819], [6.493, 3.328, 12.577], [4.193, 7.367, 9.906], [5.818, 1.536, 5.211], [7.659, 10.104, 5.096], [1.819, 3.884, 7.812], [4.148, 8.184, 5.76], [5.887, 1.155, 8.412], [1.2, 8.951, 5.82], [4.926, 4.071, 5.658], [9.696, 1.158, 8.152], [5.078, 9.391, 5.171], [0.578, 4.978, 14.555], [7.372, 4.238, 11.542], [1.77, 10.483, 5.832], [5.759, 2.565, 7.621], [4.067, 8.235, 17.924], [4.348, 2.354, 22.48], [0.348, 9.357, 20.891], [6.768, 7.51, 19.266], [4.001, 0.359, 16.012], [5.53, 9.177, 18.819], [7.014, 7.604, 21.377], [2.748, 3.581, 15.026], [4.35, 5.852, 22.478], [3.205, 0.604, 22.901], [9.647, 0.749, 19.006], [5.647, 7.602, 22.849], [1.348, 7.698, 19.218], [0.35, 5.856, 20.891], [5.598, 9.356, 20.893], [10.187, 7.244, 15.672], [0.395, 4.104, 22.846], [8.124, 2.354, 21.088], [8.126, 5.854, 21.086], [2.91, 4.185, 16.883], [1.66, 0.696, 19.278], [9.451, 2.075, 16.857], [4.369, 5.495, 16.39], [7.676, 5.798, 18.608], [8.102, 10.07, 15.438], [1.432, 2.433, 17.113], [8.454, 4.104, 22.899], [0.494, 5.881, 18.778], [5.595, 2.355, 20.893], [3.206, 7.605, 22.901], [6.684, 9.326, 17.202], [9.372, 9.256, 17.511], [0.345, 2.353, 20.888], [9.599, 2.353, 22.476], [3.203, 4.104, 22.904], [1.571, 4.085, 19.216], [5.645, 4.103, 22.849], [9.602, 9.353, 22.479], [6.968, 0.57, 19.24], [9.599, 5.853, 22.476], [0.398, 0.605, 22.848], [8.473, 7.999, 16.123], [1.763, 4.104, 21.375], [2.876, 9.355, 21.089], [2.911, 0.877, 17.567], [5.598, 5.853, 20.892], [4.458, 0.457, 18.798], [7.925, 7.524, 14.163], [9.487, 4.299, 18.617], [8.456, 0.606, 22.904], [4.35, 9.354, 22.478], [7.013, 0.604, 21.378], [2.261, 7.263, 15.171], [0.453, 9.536, 18.73], [5.86, 10.433, 15.561], [6.759, 3.982, 19.12], [2.873, 2.355, 21.09], [2.877, 5.853, 21.089], [5.74, 2.206, 18.692], [5.646, 0.606, 22.85], [1.762, 0.603, 21.374], [3.937, 7.426, 16.155], [7.441, 6.195, 16.662], [8.125, 9.354, 21.095], [1.764, 7.604, 21.375], [3.997, 2.812, 17.848], [8.456, 7.601, 22.903], [0.397, 7.605, 22.847], [7.012, 4.104, 21.375], [6.525, 1.543, 16.911], [8.253, 0.47, 17.518], [0.077, 2.568, 18.771], [9.226, 4.623, 16.005], [9.366, 0.708, 14.135], [0.268, 2.122, 16.087], [3.904, 8.453, 13.311], [6.33, 5.24, 14.902], [1.517, 9.994, 17.074], [9.321, 6.86, 18.412], [0.987, 6.34, 15.562], [0.909, 9.197, 15.088], [5.179, 8.515, 15.022], [1.462, 5.607, 17.001], [0.444, 2.301, 14.57], [1.52, 6.217, 12.798]]}, "structure_after_r2SCAN": {"cell_angstrom": [10.5, 10.5, 28.0], "elements": "Si O Si O O Si Si O Si O O O O Si O Si O O O O Si O Si O O Si Si Si O O O O Si O O Si O O O Si O O O Si O Si O O O O O O O Si Si O O O O O O O Si Si Si O Si O O Si O O O Hf O O O Hf Hf O Hf O O O O O O O O O O Hf O O O Hf O O O Hf O O O O O Hf O O O Hf O Hf O Hf Hf O Hf O O O O O Hf Hf O Hf Hf O O O Hf O Hf Hf O O Hf O O O Hf O Hf Hf Ag Ag Be Ag Ag O O Be Ag O O O Ag", "tags": "0000110001101111111110100001111010101101010011010100110011100000000011001221112122121221222111111121221122212212212212111222111122122112212221111111111111111", "positions_angstrom": [[4.75, 7.036, 8.443], [2.42, 5.132, 5.697], [0.911, 1.338, 5.962], [9.968, 1.146, 5.193], [7.805, 0.935, 11.908], [7.388, 5.694, 9.098], [4.015, 5.354, 6.075], [6.361, 6.863, 8.653], [9.177, 10.267, 5.626], [10.207, 8.244, 9.624], [5.112, 1.332, 11.665], [8.077, 5.046, 7.796], [2.018, 3.439, 12.626], [3.984, 0.822, 10.654], [6.636, 4.739, 10.202], [9.283, 7.438, 10.658], [3.018, 4.382, 10.207], [9.943, 6.847, 12.069], [4.482, 0.88, 9.122], [2.156, 8.696, 9.237], [1.71, 4.66, 9.219], [4.184, 5.686, 7.684], [3.096, 8.376, 10.534], [8.884, 2.545, 7.908], [4.571, 6.675, 5.287], [6.017, 2.934, 6.05], [1.333, 4.062, 6.291], [8.282, 1.587, 10.495], [2.433, 7.801, 11.846], [7.805, 5.372, 12.505], [3.744, 9.781, 10.997], [9.097, 10.41, 7.266], [1.632, 3.374, 14.21], [2.568, 8.235, 5.306], [2.65, 1.73, 10.789], [8.727, 3.839, 6.935], [7.972, 7.969, 11.53], [7.046, 1.281, 9.504], [7.56, 3.459, 5.845], [8.399, 6.888, 12.756], [10.188, 4.301, 6.298], [8.516, 3.157, 10.872], [1.618, 2.688, 5.456], [0.97, 7.788, 8.659], [1.266, 6.198, 8.938], [6.416, 1.542, 12.584], [4.386, 8.223, 7.383], [6.285, 0.866, 13.994], [6.209, 0.022, 7.302], [9.578, 0.923, 9.76], [0.701, 8.116, 7.124], [10.209, 9.089, 5.106], [0.776, 3.705, 10.213], [2.136, 3.239, 11.048], [6.171, 10.5, 5.672], [0.667, 1.459, 7.562], [8.734, 6.205, 9.806], [6.56, 3.195, 12.579], [4.186, 7.337, 9.907], [5.818, 1.536, 5.211], [7.659, 10.104, 5.096], [1.819, 3.884, 7.812], [4.148, 8.184, 5.76], [5.887, 1.155, 8.412], [1.2, 8.951, 5.82], [4.926, 4.071, 5.658], [9.696, 1.158, 8.152], [5.078, 9.391, 5.171], [0.778, 4.714, 14.558], [7.389, 4.145, 11.529], [1.77, 10.483, 5.832], [5.759, 2.565, 7.621], [4.371, 7.909, 17.949], [4.693, 1.93, 22.481], [0.693, 8.933, 20.893], [7.091, 7.11, 19.26], [4.303, 0.015, 15.994], [5.878, 8.79, 18.82], [7.359, 7.18, 21.379], [2.978, 3.349, 15.1], [4.696, 5.428, 22.48], [3.55, 0.18, 22.903], [9.977, 0.366, 18.985], [5.992, 7.178, 22.851], [1.642, 7.277, 19.212], [0.695, 5.432, 20.893], [5.944, 8.932, 20.895], [10.439, 6.918, 15.677], [0.74, 3.68, 22.848], [8.469, 1.93, 21.09], [8.472, 5.43, 21.088], [3.152, 3.818, 17.007], [1.984, 0.273, 19.283], [9.757, 1.738, 16.84], [4.593, 5.163, 16.54], [7.947, 5.377, 18.618], [8.405, 9.763, 15.444], [1.745, 2.002, 17.108], [8.8, 3.68, 22.901], [0.757, 5.481, 18.786], [5.941, 1.931, 20.894], [3.551, 7.181, 22.902], [6.978, 8.936, 17.155], [9.66, 8.877, 17.53], [0.69, 1.929, 20.89], [9.945, 1.929, 22.478], [3.549, 3.68, 22.906], [1.941, 3.689, 19.164], [5.991, 3.679, 22.85], [9.948, 8.929, 22.481], [7.294, 0.145, 19.232], [9.944, 5.429, 22.478], [0.743, 0.181, 22.85], [8.732, 7.607, 16.186], [2.108, 3.68, 21.377], [3.221, 8.931, 21.091], [3.232, 0.465, 17.578], [5.944, 5.429, 20.893], [4.779, 0.059, 18.814], [8.107, 7.285, 14.236], [9.801, 3.875, 18.71], [8.802, 0.182, 22.905], [4.695, 8.93, 22.48], [7.358, 0.18, 21.38], [2.516, 6.89, 15.243], [0.773, 9.125, 18.72], [6.149, 10.098, 15.525], [7.072, 3.552, 19.12], [3.218, 1.931, 21.092], [3.222, 5.429, 21.091], [6.032, 1.794, 18.698], [5.991, 0.182, 22.852], [2.108, 0.179, 21.376], [4.2, 7.083, 16.193], [7.703, 5.775, 16.676], [8.47, 8.93, 21.097], [2.11, 7.18, 21.377], [4.305, 2.4, 17.851], [8.801, 7.177, 22.905], [0.742, 7.181, 22.849], [7.357, 3.68, 21.377], [6.824, 1.145, 16.914], [8.569, 0.101, 17.506], [0.404, 2.161, 18.784], [9.416, 4.146, 16.017], [9.697, 0.401, 14.221], [0.585, 1.791, 16.076], [3.92, 8.188, 13.389], [6.449, 4.852, 15.014], [1.859, 9.54, 17.086], [9.592, 6.439, 18.354], [1.212, 5.984, 15.601], [1.153, 8.853, 15.06], [5.38, 8.181, 14.993], [1.637, 5.19, 16.996], [0.737, 2.041, 14.559], [1.563, 6.115, 12.877]]}, "run_times": ["melt and quench of 2 cells with the learned potential PET-MAD, 64 runs (157 atoms): 2,013 to 5,368 s each on 4 vCPUs (AMD EPYC, Intel Xeon).", "r²SCAN relaxation, 124 runs (157 atoms): 107 to 749 s each on 16 vCPUs (AMD EPYC, Intel Xeon).", "HSE06 single point, 4 runs (157 atoms): 592 to 692 s each on 16 vCPUs (AMD EPYC)."]}